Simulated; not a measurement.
{"material": "amorphous Ge₁₄As₇S₆₀.₈Se₁₈.₂", "family": "chalcogenide glasses", "design": {"Ge": 14, "As": 7, "Sb": 0, "Si": 0, "Ga": 0, "chalcogens": {"S": 77, "Se": 23}}, "nominal_atomic_percent": {"Ge": 14, "As": 7, "S": 60.83, "Se": 18.17}, "method": "A learned potential (a NEP fitted to r²SCAN-D3) cooled 16 melts of about 400 atoms from 1400 K at 0.5 K/ps in LAMMPS. The melts were cooled under 0.1 GPa, which was then released. The densities and neighbours are the potential's, at 300 K, over the 16 that stayed amorphous. The mean coordination counts an atom's neighbours, which lie within 1.18 times the sum of the covalent radii. The neighbours are counted in the same way. The rest are means over small cells, which the potential quenched faster. r²SCAN-D3 in the DFT code relaxed the atoms without spin, in a cell whose volume the potential had set, and HSE06 was run on the result. A gap lies between a cell's highest filled and lowest empty levels at Γ. The gap without tail states leaves about four orbitals per hundred atoms out of each band. The formation energy is from the elements' crystals, with no correction. The quench is many orders of magnitude faster than any real melt's, and the glass has no hydrogen or pores, so a deposited film may be denser or lighter. This composition may crystallise or unmix when it is really melted. In tests r²SCAN-D3 lowered the potential's resting cells by 20 to 75 meV/atom, so the potential's structures are approximate.", "check_against_measurements": {"summary": "This method's density was compared with 44 bulk chalcogenide glasses. It was 5% low on average and 12% low at worst, and a change between any two was off by 4.4% (root mean square). Between like glasses of one series it did no better than keeping the volume of an atom constant. The error follows the composition, for a reason that is unchecked. Ge–As–Se glasses with at most 25% Ge and at least 60% Se were 6 to 10% too light and GeS₂ 12%, while selenides with 33 to 40% Ge were within 2%, glasses with Ga within about 3%, and tellurides 0 to 5% too light. The number density is the same quantity over the known mean mass, so it has the same errors. No deposited film was compared, and nor was any gap, formation energy or coordination number.", "properties": {"density": {"bar": "met", "least_change_taken_as_resolved": "13%"}, "number density": {"bar": "met", "least_change_taken_as_resolved": "13%"}}}, "density_g_per_cm3": {"mean": 2.763, "standard_error": 0.008}, "atoms_per_nm3": {"mean": 33.776, "standard_error": 0.093}, "mean_coordination": {"mean": 2.353, "standard_error": 0.001}, "formation_energy_ev_per_atom": {"mean": -0.092, "standard_error": 0.006}, "r2scan_gap_ev": {"mean": 1.384, "standard_error": 0.3}, "r2scan_gap_without_tail_states_ev": {"mean": 2.236, "standard_error": 0.054}, "hse06_gap_ev": {"mean": 1.903, "standard_error": 0.399}, "hse06_gap_without_tail_states_ev": {"mean": 2.931, "standard_error": 0.06}, "each_glass_density_g_per_cm3": [2.744, 2.777, 2.779, 2.827, 2.733, 2.769, 2.771, 2.744, 2.755, 2.71, 2.763, 2.722, 2.768, 2.815, 2.776, 2.755], "neighbours": {"As": {"Ge": {"number": 0.002, "distance_angstrom": 2.515}, "S": {"number": 2.31, "distance_angstrom": 2.294}, "Se": {"number": 0.688, "distance_angstrom": 2.433}}, "Ge": {"As": {"number": 0.001, "distance_angstrom": 2.515}, "Ge": {"number": 0.027, "distance_angstrom": 2.8}, "S": {"number": 3.299, "distance_angstrom": 2.247}, "Se": {"number": 0.7, "distance_angstrom": 2.377}}, "S": {"As": {"number": 0.266, "distance_angstrom": 2.294}, "Ge": {"number": 0.759, "distance_angstrom": 2.247}, "S": {"number": 0.701, "distance_angstrom": 2.059}, "Se": {"number": 0.272, "distance_angstrom": 2.227}}, "Se": {"As": {"number": 0.265, "distance_angstrom": 2.433}, "Ge": {"number": 0.539, "distance_angstrom": 2.377}, "S": {"number": 0.911, "distance_angstrom": 2.227}, "Se": {"number": 0.287, "distance_angstrom": 2.373}}}, "small_cells": {"asked": 6, "relaxed": 6, "with_hse06": 6, "whose_relaxation_ended_early": 0, "with_crystalline_order": 0}, "run_times": ["a learned potential's quench at 0.5 K/ps in LAMMPS, 4 melts to a run, 4 runs (398 to 401 atoms): 4,049 to 5,259 s each on 4 vCPUs (AMD EPYC, Intel Xeon).", "a learned potential's quench of 6 small cells in LAMMPS (79 atoms): 228 s on 4 vCPUs (AMD EPYC).", "r²SCAN-D3 relaxation, 6 runs (79 to 81 atoms): 134 to 504 s each on 16 vCPUs (AMD EPYC, Intel Xeon).", "r²SCAN-D3 single point, 6 runs (79 to 81 atoms): 6 to 13 s each on 16 vCPUs (AMD EPYC, Intel Xeon).", "HSE06 single point, 5 runs (79 to 81 atoms): 17 to 33 s each on 16 vCPUs (AMD EPYC, Intel Xeon).", "HSE06 single point (81 atoms): 470 s on 16 vCPUs (Intel Xeon)."]}